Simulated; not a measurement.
{"formula": "YSbO4", "space_group": "P2_1/c", "property": "large polarons", "method": {"name": "r²SCAN, by Fröhlich's model and Feynman's solution of it, from the band masses, the Born charges and the vibrations at Γ", "program": "dft", "known_error": "In our tests on six simple semiconductors and halides, the electrons' coupling lay within 20% of the value that follows from measurements in five (listed by Devreese, arXiv:cond-mat/0004497) and was half of it in CuCl (whose measured phonon we took from memory), and holes, edges of d or f bands and compounds of Pb, Bi or Po weren't tested."}, "notes": ["Spin–orbit coupling is left out. Where an edge is made of the levels of Sb, other than s levels, it can change that carrier's mass severalfold, and the other values change with the mass.", "Masses are in electron masses, at the polar phonons' energy from each band edge, and α is the Fröhlich coupling. The model leaves out short-range forces, which can trap a carrier whatever its α.", "Here k is in the reciprocal vectors of the cell that is given.", "The remaining notes are on the crystal's structure and ground state.", "The gap in r²SCAN is typically 20 to 30% too narrow, by our tests."], "structure": {"cell": {"a": 7.585, "b": 5.345, "c": 7.482, "beta": 98.85}, "sites": [["Y", "4e", 0.1457, 0.2253, 0.3903], ["Sb", "4e", 0.3368, 0.7313, 0.1935], ["O", "4e", 0.1144, 0.5237, 0.1745], ["O", "4e", 0.1776, 0.0095, 0.1203], ["O", "4e", 0.3304, 0.6213, 0.9395], ["O", "4e", 0.4338, 0.0929, 0.8068]], "relaxed_in": "r²SCAN", "starting_structure": "a calculated one from the Alexandria database"}, "values": {"electron_frohlich_coupling": 1.99, "electron_polaron_binding_meV": 132, "electron_polaron_mass_m_e": 0.83, "hole_frohlich_coupling": null, "hole_polaron_binding_meV": null, "hole_polaron_mass_m_e": null, "mean_longitudinal_polar_phonon_meV": 65}, "ground_state": {"method": "r²SCAN", "program": "dft", "energy_above_hull_meV_per_atom": 0, "magnetic_order": "none"}, "notes_on_the_results": {"notes": ["ε∞ is 4.02 and ε₀ is 14.7, and 1/ε∞ − 1/ε₀, as a mean over directions, is 0.180. The longitudinal polar modes that screen most lie between 25 and 97 meV. One mean stands for them only roughly.", "Electrons, at Γ: the conductivity mass is 0.56, and α uses ⟨√m⟩² = 0.54. Summed over the polar modes, α is 1.99, and with a mean phonon of 65 meV the length √(ħ/2mω) is 10.4 Å. The polaron is bound by 132 meV, and its mass is 0.83.", "Holes, at a point near k = (0.27, 0, −0.52): the conductivity mass is 6.0, and α uses ⟨√m⟩² = 5.0. Summed over the polar modes, α is 6.03, and with a mean phonon of 65 meV the length √(ħ/2mω) is 3.4 Å. The polaron is bound by 437 meV, and its mass is 46. By direction and band, the masses run from about 3.6 to 13 or more, so one mass stands for them only roughly. The polaron's binding and mass are unsure, since so strongly coupled a carrier may well trap itself and hop, which a large polaron's model doesn't describe. None of these numbers for the holes counts as a value, since in some directions their band turns back short of the energy at which its mass is fitted, so that the fitted masses jump from one direction to the next.", "Each band within 0.12 eV of an edge is calculated out to 0.4 Å⁻¹ from it, and interpolated smoothly between the calculated directions. The conductivity mass is from the carriers' mean squared speed in those bands, by Boltzmann's weights. Their kT is set to two fifths of the phonons' energy, so that a parabolic band's current would be carried at that energy.", "For the coupling and the range of masses, a band is taken as a parabola in each direction, which understates α and the polaron's mass where it flattens further out. Where it doesn't reach the phonons' energy, the parabola is fitted where it comes nearest to that, and is rough. In the coupling, a split-off band counts by its Boltzmann factor at 300 K, or is left out if it's over 0.04 eV away and flat in some direction. A polaron's mass is the conductivity mass times the factor that Feynman's whole solution gives for the ellipsoid that best fits its band."]}, "run_times": {"this_property": ["r²SCAN DFPT Γ-point phonons, permittivity and Born charges with their ground state (24 atoms, 32 k-points, further k-points of its own for the field's response): 1.8 min on 16 vCPUs (Intel Xeon).", "r²SCAN single point with band energies, 2 runs (24 atoms, 32 k-points): 25 s (bands at 197 k-points) and 27 s (bands at 105 k-points) on 16 vCPUs (Intel Xeon).", "r²SCAN single point with band energies (24 atoms, 32 k-points, bands at 1 k-point): 33 s on 4 vCPUs (Intel Xeon).", "Together these used 44 vCPU-minutes."]}}